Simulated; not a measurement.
{"formula": "Cs2TlAgBr6", "space_group": "Fm-3m", "property": "relaxed structure and ground state", "method": {"name": "revPBE+D3", "program": "dft", "in_general": "The crystal is relaxed with density functional theory in a plane-wave PAW code, using revPBE+D3, with spin. That is revPBE, a GGA functional, with the D3(BJ) correction for dispersion forces. DFT starts from a learned potential's guess (PET-MAD or PET-OMat) where that lies near the starting structure, and from the starting structure too where the guess goes far. A few collinear magnetic orders are tried wherever a moment survives, and the relaxation keeps the starting symmetry unless such an order lowers it. All this is at 0 K, for perfectly ordered crystals, without zero-point energy, spin–orbit coupling or a Hubbard U."}, "structure": {"cell": {"a": 11.196}, "sites": [["Cs", "8c", 0.25, 0.25, 0.25], ["Tl", "4a", 0, 0, 0], ["Ag", "4b", 0.5, 0.5, 0.5], ["Br", "24e", 0.2524, 0, 0]], "relaxed_in": "revPBE+D3", "starting_structure": "a calculated one from the Materials Project", "before_relaxation": {"space_group": "Fm-3m", "cell": {"a": 11.148}, "sites": [["Cs", "8c", 0.25, 0.25, 0.25], ["Tl", "4a", 0, 0, 0], ["Ag", "4b", 0.5, 0.5, 0.5], ["Br", "24e", 0.2515, 0, 0]]}}, "values": {"volume_Å3_per_atom": 35.09, "density_g_per_cm3": 5.0, "formation_energy_eV_per_atom": -1.038, "band_gap_eV": 0.0, "magnetic_order": "none"}, "notes_on_the_results": {"notes": ["Relaxed Cs₂TlAgBr₆: space group Fm-3m, 10 atoms in the primitive cell, 35.09 Å³ per atom, 5.00 g/cm³", "Neighbours: Cs has 12 Br at 3.96 Å [CsBr₁₂ cuboctahedron]. Tl has 6 Br at 2.83 Å [TlBr₆ octahedron]. Ag has 6 Br at 2.77 Å [AgBr₆ octahedron]. Br has 1 Ag at 2.77 Å, 1 Tl at 2.83 Å (Ag–Br–Tl 180°) and 4 Cs at 3.96 Å.", "Formation energy: −1.038 eV per atom, from bcc Cs (space group Im-3m), hcp Tl (space group P6_3/mmc), fcc Ag (space group Fm-3m) and solid Br₂ (space group Cmce).", "Magnetism: no moments. No lower state came from starting with parallel spins.", "Band gap (revPBE+D3): none, as the valence and conduction bands overlap, by at least 0.22 eV. The density of states at the Fermi level, averaged over about 0.1 eV, is 0.21 per eV per atom."]}, "run_times": {"this_calculation": ["revPBE+D3 single point, 4 runs (10 atoms): from 4 s (4×4×4 k-mesh, light settings) to 6 s (4×4×4 k-mesh, spin-polarised, light settings) on 4 vCPUs (AMD EPYC), summing to 19 s.", "revPBE+D3 relaxation, 2 runs (10 atoms, 5×5×5 k-mesh): 6 s (3 steps) and 7 s (4 steps) on 4 vCPUs (AMD EPYC).", "revPBE+D3 relaxation (10 atoms, 7×7×7 k-mesh, 4 steps): 7 s on 16 vCPUs (AMD EPYC).", "revPBE+D3 single point with band energies, 4 runs (10 atoms, 5×5×5 k-mesh): from 4 s (bands at 7 k-points) to 13 s (bands at 97 k-points) on 4 vCPUs (AMD EPYC), summing to 30 s.", "s-dftd3, D3 dispersion energies at several volumes (10 atoms): 2 s on 4 vCPUs (AMD EPYC).", "Together these used 6.1 vCPU-minutes."]}}